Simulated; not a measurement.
{"formula": "Ni2V2O7", "space_group": "P2_1/c", "property": "dielectric response", "method": {"name": "r²SCAN+U (U = 2.4 eV on Ni and 1 eV on V) finite displacements for the vibrations and the Born charges, by forces and Berry phases, and HSE06 perturbation theory for the electronic permittivity, at 0 K, in its magnetic order", "program": "dft", "known_error": "In our tests of this method on magnetic insulators in which HSE06 gave a value, most of them with a U, the electronic permittivity was typically 5% from the measured one (12 crystals, whose mean errors reached 10%), and the static one typically 7% (15, many measured at room temperature, whose mean errors reached 21%)."}, "notes": ["Perturbation theory here doesn't take r²SCAN with spin, so the electronic permittivity is HSE06's, on the same structure.", "The indices and the reflectance, at normal incidence, hold well below the gap and above the vibrations, and the polarisability is by Clausius and Mossotti's relation. A single permittivity is a mean over directions, and the single index and the reflectance follow from the mean electronic permittivity. The principal indices are listed lowest first, and the birefringence is their spread.", "Tensors have x along a and y in the plane of a and b, and a Born tensor is that of the atom at its site's listed position, with a row for each direction of the field. An element's sites are numbered in the structure's order.", "The listed frequencies are harmonic, at Γ and transverse, with each degenerate set given once. Stability away from Γ wasn't calculated.", "The remaining notes are on the crystal's structure and ground state.", "In our tests on oxides of divalent Mn or Ni, the gap in r²SCAN with a U was mostly too narrow, by up to 1.8 eV.", "r²SCAN+U can choose the wrong magnetic order, or give one to a crystal that really has none."], "caution": "The crystal's structure or ground state is in some doubt; see the notes after the results.", "structure": {"cell": {"a": 6.533, "b": 8.295, "c": 9.36, "beta": 99.97}, "sites": [["Ni", "4e", 0.1464, 0.1215, 0.4633], ["Ni", "4e", 0.3035, 0.1127, 0.1792], ["V", "4e", 0.1942, 0.0191, 0.8128], ["V", "4e", 0.3621, 0.7404, 0.0314], ["O", "4e", 0.0282, 0.0836, 0.2477], ["O", "4e", 0.1466, 0.6206, 0.9932], ["O", "4e", 0.1692, 0.1308, 0.9599], ["O", "4e", 0.2558, 0.1416, 0.6813], ["O", "4e", 0.3207, 0.6257, 0.6519], ["O", "4e", 0.3962, 0.6305, 0.3762], ["O", "4e", 0.4272, 0.1261, 0.3949]], "relaxed_in": "r²SCAN+U (U = 2.4 eV on Ni and 1 eV on V)", "starting_structure": "a measured one from the Crystallography Open Database"}, "values": {"static_permittivity": 8.39, "electronic_permittivity": 4.45, "ionic_permittivity": 3.94, "refractive_index": 2.11, "principal_refractive_indices": [2.027, 2.149, 2.152], "birefringence": 0.124, "reflectance_below_the_gap": 0.127, "electronic_polarisability_Å3_per_formula_unit": 16.0, "static_permittivity_tensor": [[8.13, 0, 0.89], [0, 8.68, 0], [0.89, 0, 8.36]], "electronic_permittivity_tensor": [[4.37, 0, 0.26], [0, 4.62, 0], [0.26, 0, 4.37]], "born_charges_e": [{"site": "Ni1", "mean": 2.38, "tensor": [[2.47, -0.12, -0.09], [0.09, 2.38, 0.06], [0.21, -0.37, 2.3]]}, {"site": "Ni2", "mean": 2.42, "tensor": [[2.5, -0.26, 0.03], [0.17, 2.34, 0.48], [0.04, 0.68, 2.43]]}, {"site": "V1", "mean": 4.04, "tensor": [[3.62, 0.29, 0.36], [-0.06, 4.18, -0.16], [0.43, -0.34, 4.3]]}, {"site": "V2", "mean": 3.97, "tensor": [[3.84, -0.18, 0.8], [0.37, 4.62, -0.43], [0.4, -0.66, 3.46]]}, {"site": "O1", "mean": -1.82, "tensor": [[-2.7, -0.93, -0.7], [-1.09, -1.39, -0.61], [-0.77, -0.54, -1.36]]}, {"site": "O2", "mean": -1.9, "tensor": [[-2.56, -1.32, -0.27], [-1.43, -2.17, -0.23], [-0.4, -0.39, -0.99]]}, {"site": "O3", "mean": -1.73, "tensor": [[-0.86, 0.2, 0.02], [0.37, -1.76, -0.89], [0.25, -1.19, -2.58]]}, {"site": "O4", "mean": -1.87, "tensor": [[-1.04, -0.61, 0.64], [-0.55, -2.07, 1.09], [0.56, 1.38, -2.52]]}, {"site": "O5", "mean": -1.41, "tensor": [[-0.73, -0.27, 0.23], [-0.34, -2.2, 0.97], [0.31, 0.64, -1.3]]}, {"site": "O6", "mean": -2.11, "tensor": [[-1.75, -0.76, -0.26], [-0.61, -2.46, -1.58], [-0.29, -1.46, -2.14]]}, {"site": "O7", "mean": -1.96, "tensor": [[-2.79, -1.08, -0.76], [-1.11, -1.48, -0.65], [-0.75, -0.58, -1.62]]}], "infrared_active_frequencies_cm-1": [111, 114, 127, 138, 147, 160, 173, 174, 179, 181, 197, 203, 211, 219, 219, 224, 233, 239, 252, 263, 268, 268, 281, 287, 291, 297, 302, 310, 311, 320, 326, 337, 346, 353, 363, 368, 370, 373, 390, 404, 406, 424, 436, 445, 461, 468, 474, 580, 594, 651, 664, 790, 792, 797, 821, 828, 836, 856, 865, 870, 892, 962, 966], "permittivity_that_each_adds": [0.02, 0.0, 0.0, 0.0, 0.0, 0.01, 0.0, 0.01, 0.01, 0.06, 0.05, 0.0, 0.07, 0.0, 0.08, 0.01, 0.03, 0.18, 0.12, 0.1, 0.3, 0.05, 0.1, 0.14, 0.05, 0.06, 0.01, 0.0, 0.06, 0.01, 0.06, 0.06, 0.07, 0.01, 0.01, 0.0, 0.06, 0.09, 0.07, 0.01, 0.02, 0.0, 0.12, 0.0, 0.03, 0.0, 0.01, 0.06, 0.02, 0.25, 0.36, 0.16, 0.4, 0.3, 0.09, 0.01, 0.01, 0.01, 0.0, 0.0, 0.03, 0.03, 0.05], "other_optical_frequencies_cm-1": [113, 117, 122, 123, 133, 135, 144, 150, 158, 169, 172, 175, 185, 187, 188, 198, 205, 217, 229, 231, 238, 240, 266, 277, 282, 287, 289, 299, 303, 305, 306, 315, 331, 332, 337, 345, 356, 369, 372, 379, 401, 402, 416, 420, 422, 427, 437, 442, 446, 456, 578, 601, 631, 644, 791, 795, 806, 817, 824, 856, 863, 877, 885, 894, 947, 972], "highest_polar_longitudinal_frequency_cm-1": 1000}, "ground_state": {"method": "r²SCAN+U", "program": "dft", "energy_above_hull_meV_per_atom": 0, "magnetic_order": "antiferromagnetic", "kind_of_order_is_decided_in_this_method": false}, "notes_on_the_results": {"notes": ["Of the 3.94 that the ions add to the mean permittivity, 0.40 comes from the vibration at 792 cm⁻¹ (kinetic energy 67% O and 33% V) and 0.36 from that at 664 cm⁻¹ (74% O and 25% V). The lowest vibration that adds 0.1 or more is at 239 cm⁻¹ (51% O, 39% Ni and 10% V), and adds 0.18. The polar vibrations' mean frequency, weighted by what each adds and taken over inverse squares, is 353 cm⁻¹. That leaves out those under 181 cm⁻¹, which together add only 0.07.", "The lowest optical vibration's kinetic energy is 50% Ni, 27% O and 22% V, and the highest one's 75% O and 25% V.", "The structure's symmetry forbids piezoelectricity.", "A comparison in PBEsol, with a U of 6.2 eV on Ni and 2.4 eV on V, on the crystal relaxed again, gave no result. One of its runs stopped before its end. That relaxation, and any run in PBEsol with phonons or Berry phases, count in this record's times, but not in its values.", "The remaining notes are on the crystal's structure and ground state.", "The magnetic order is undecided, since the lowest states are too close to rank with confidence."]}, "run_times": {"this_property": ["r²SCAN+U finite-difference Γ-point phonons with their ground state (44 atoms, 36 k-points, spin-polarised): 4.1 h on 16 vCPUs (AMD EPYC).", "r²SCAN+U single point with Berry-phase polarisation, 67 runs (44 atoms, 60 k-points, spin-polarised): 7.3 to 12 min each on 16 vCPUs, summing to 11 h.", "HSE06 single point (44 atoms, 12 k-points, spin-polarised): 7.0 min on 16 vCPUs (AMD EPYC).", "HSE06 DFPT permittivity and Born charges with their ground state (44 atoms, 12 k-points, spin-polarised): 37 min on 32 vCPUs (AMD EPYC).", "PBEsol+U single point, 2 runs (44 atoms, spin-polarised): 97 s (24 k-points) and 5.0 min (72 k-points) on 16 vCPUs (AMD EPYC).", "PBEsol+U relaxation (44 atoms, 24 k-points, spin-polarised, 4 steps): 3.6 min on 16 vCPUs (Intel Xeon).", "PBEsol+U single point with band energies, 3 runs (44 atoms, 72 k-points, spin-polarised): from 4.8 min (bands at 17 k-points) to 9.4 min (bands at 72 k-points) on 16 vCPUs (AMD EPYC), summing to 19 min.", "PBEsol+U DFPT Γ-point phonons, permittivity and Born charges with their ground state, unfinished (44 atoms, 36 k-points, spin-polarised): 2.1 h on 16 vCPUs (AMD EPYC).", "Together these used 304 vCPU-hours."]}}